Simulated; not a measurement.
{"formula": "HfV2", "space_group": "Fd-3m", "property": "the elastic constants, and the bulk, shear and Young's moduli", "method": {"name": "small strains, starting from the crystal as relaxed in optB86b-vdW", "program": "VASP 6.6.1", "run_in": "optB86b-vdW", "as_run": ["VASP strained the relaxed crystal, in optB86b-vdW."], "in_general": "The cell is strained slightly along each independent direction, its atoms are relaxed, and the elastic constants are read from the stresses, in the ground state's own method and magnetic order. The moduli are Hill's means for a dense polycrystal at 0 K. They say how a perfect crystal gives at first, and nothing of when it yields or breaks. Our DFT code, VASP or ABINIT gives the forces and stresses, and our own scripts fit the constants to them. Outside our DFT code they also relax the atoms, and they correct VASP's stress for its cutoff."}, "notes": ["VASP strained the relaxed crystal, in optB86b-vdW."], "structure": {"origin_choice": 2, "cell": {"a": 7.25}, "sites": [["Hf", "8a", 0.125, 0.125, 0.125], ["V", "16d", 0.5, 0.5, 0.5]], "relaxed_in": "optB86b-vdW", "starting_structure": "a measured one from the Crystallography Open Database"}, "values": {"bulk_modulus_in_GPa": 153, "shear_modulus_in_GPa": 3, "Young's_modulus_in_GPa": 9}, "notes_on_the_results": {"notes": ["Elastic constants in GPa (atoms relaxed under strains of about 2%): C₁₁ = 159, C₁₂ = 150, C₄₄ = 2.0.", "A polycrystal, by Hill's mean: bulk modulus 153 GPa, shear modulus 2.9 GPa, Young's modulus 8.5 GPa, Poisson's ratio 0.49."]}, "run_times": {"this_calculation": ["The learned potential PET-OMat, finite-difference Hessian to precondition DFT's relaxation, 2 runs (6 atoms): 11 to 12 s each on 4 vCPUs (Intel Xeon).", "VASP, optB86b-vdW relaxation in a fixed cell for the elastic constants, 2 runs (6 atoms, 13×13×13 k-mesh, 2 steps): 5.1 to 7.1 min each on 16 vCPUs (AMD EPYC).", "Together these used 3.3 vCPU-hours."]}}